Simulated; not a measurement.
{"property": "binding energies and charge levels of a defect pair", "host": "zinc-blende CdTe", "formula": "CdTe", "space_group": "F-43m", "defect": "Ag on a site of Cd next to a vacancy of Cd", "symbol": "Ag_Cd–v_Cd", "method": "The defects' values and the gaps are calculated by DFT, and not measured. The main ones are the hybrid HSE06's, with r²SCAN's beside them where those were obtained. The program is the DFT code (and for some runs version 0.2.0), a plane-wave PAW code, at 420 eV, with one mean-value k-point in each supercell. In every functional the cell is held at r²SCAN's lattice, and the host's sites and the distances between them are r²SCAN's. At each charge r²SCAN relaxed many starts in the small cell (sites, bonds made or broken, spins and random moves), and the best of those in the main cell. HSE06 then relaxed the best few at the charges that might be stable, with further starts where a carrier might settle on one atom. Charged cells have Kumagai and Oba's correction (Phys. Rev. B 89, 195205), by our own code, with the static permittivity. Band edges are the perfect crystal's in the same functional, a hybrid's from a coarse mesh plus r²SCAN's change to a fine one, and they aren't shifted to the measured gap. As a check of the size, r²SCAN's lowest structures were relaxed again in the large cell. There is no spin–orbit coupling, dispersion term or vibrational energy. Each run's spin is collinear and fixed. Open shells with no net spin were tried only on dangling bonds in a covalent crystal, or where some moments had turned over by themselves. Holes on separate anions were mostly tried only with parallel spins, so their net spin is undecided.", "known_error": "Against 60 measured levels of pairs, most of them in Si and none a deep one in an oxide, this method's HSE06 missed by 0.09 eV on average and by at most 0.42, so close levels or spins may be in the wrong order, and 14 of the 60 came out metastable or at or beyond a band's edge. Against 18 measured binding energies HSE06 missed by 0.21 eV on average and by at most 0.74, nearly always binding too strongly. Other functionals' values weren't checked against measurements. Levels in wide-gap oxides and nitrides are probably less sure, since they move with the share of exact exchange. The large cell moved about 95% of r²SCAN's levels and bindings by 0.09 eV or less, though it tends to move a layered host's further. Searching 61 defects again, with three times the random moves, found a lower state in HSE06 for 5 of them, by 0.2 to 0.5 eV, and at 7 of 183 stable charges.", "definitions": "The two parts are nearest neighbours of their kinds of site, and an interstitial lies beside its partner or on an atom beside it. A binding energy is the separate parts' energy less the pair's, so it's positive where they attract. At a fixed charge the parts share it in the cheapest way that their counted states allow, which may leave a hole (h⁺) or an electron (e⁻) to the crystal. At a given Fermi level each has its own stable charge, and electrons come and go at that level. A neutral defect is the lowest of its neutral state and its charged ones with their carriers given to the crystal, at the band's edge or self-trapped. Each charge has the lowest sites, shape and spin that were found for it, so a level may join states on unlike sites. Levels are thermodynamic. Stable charges, structures and unlabelled values are HSE06's. A level at or just beyond an edge is of a localised state, and may lie inside the real gap, above all where HSE06's is too narrow. Another functional's values are for the same charges, from its own valence band, and may lie outside its own gap. They're left out where no such state was obtained in it, or its lowest isn't counted. A state isn't counted if a carrier has over 30% of its weight spread on the far half of the atoms, so shallow, hydrogen-like levels are missing, and such a donor or acceptor shows as charged across the gap. Nor is one in which the host breaks down at an extreme charge, by joining its anions with more holes than the parts bring or by further atoms leaving their sites, though most that have a milder charge's shape do count, as do most pairs with v_O at +2. Such states weren't searched in full. A state's energy is its cell's less the perfect cell's, with its electrons exchanged at the valence band's top and no reservoir for its atoms. Its nearest atoms are in Å from its middle. An atom's moment is the spin in its share of the cell, which can be a neighbour's dangling bond's. A small v is a vacancy.", "notes_with_values_in_HSE06_unless_they_name_another_method": ["Some of these results are doubtful; see the notes after them."], "band_gap_eV": {"HSE06": 1.51, "r2SCAN": 1.17}, "binding_energies": {"at_fixed_charge": [{"reaction": "Ag_Cd(0) + v_Cd(0) → Ag_Cd–v_Cd(0)", "binding_eV": {"HSE06": 0.34}}, {"reaction": "Ag_Cd(-1) + v_Cd(0) → Ag_Cd–v_Cd(-1)", "binding_eV": {"HSE06": 0.31, "r2SCAN": 0.28, "r2SCAN_in_the_large_cell": 0.29}}, {"reaction": "Ag_Cd(-1) + v_Cd(-1) → Ag_Cd–v_Cd(-2)", "binding_eV": {"HSE06": -0.03, "r2SCAN": -0.07, "r2SCAN_in_the_large_cell": -0.09}}, {"reaction": "Ag_Cd(-1) + v_Cd(-2) → Ag_Cd–v_Cd(-3)", "binding_eV": {"HSE06": -0.64, "r2SCAN": -0.61, "r2SCAN_in_the_large_cell": -0.61}}], "by_fermi_level_in_HSE06": [{"fermi_level": "the valence band's top", "reaction": "Ag_Cd(0) + v_Cd(0) → Ag_Cd–v_Cd(0)", "doubt": "Undecided, since in HSE06 it would move by +0.3 eV with the rearranged states that aren't counted.", "binding_eV": {"HSE06": 0.34}}, {"fermi_level": "mid-gap", "reaction": "Ag_Cd(-1) + v_Cd(-2) → Ag_Cd–v_Cd(-1) + 2 e⁻", "binding_eV": {"HSE06": -0.11}}, {"fermi_level": "the conduction band's bottom", "reaction": "Ag_Cd(-1) + v_Cd(-2) → Ag_Cd–v_Cd(-3)", "binding_eV": {"HSE06": -0.64}}], "between_neutral_defects_in_HSE06": {"binding_eV": {"HSE06": 0.34}, "with_their_carriers_in_the_crystal": []}}, "stable_charges_in_HSE06": [0, -1, -2, -3], "charge_transition_levels": [{"transition": "(0/-1)", "above_valence_band_eV": {"HSE06": 0.18}, "below_conduction_band_in_HSE06_eV": 1.33}, {"transition": "(-1/-2)", "above_valence_band_eV": {"HSE06": 0.99, "r2SCAN": 0.5, "r2SCAN_in_the_large_cell": 0.5}, "below_conduction_band_in_HSE06_eV": 0.53}, {"transition": "(-2/-3)", "above_valence_band_eV": {"HSE06": 1.05, "r2SCAN": 0.86, "r2SCAN_in_the_large_cell": 0.85}, "below_conduction_band_in_HSE06_eV": 0.47}], "parts_alone": {"Ag_Cd": {"stable_charges_in_HSE06": [0, -1], "charge_transition_levels": [{"transition": "(0/-1)", "above_valence_band_eV": {"HSE06": 0.16}, "below_conduction_band_in_HSE06_eV": 1.35}]}, "v_Cd": {"stable_charges_in_HSE06": [0, -2], "charge_transition_levels": [{"transition": "(0/-2)", "above_valence_band_eV": {"HSE06": 0.54, "r2SCAN": 0.23, "r2SCAN_in_the_large_cell": 0.22}, "below_conduction_band_in_HSE06_eV": 0.97}], "levels_of_metastable_charges_between": [{"transition": "(0/-1)", "above_valence_band_eV": {"HSE06": 0.65, "r2SCAN": 0.14, "r2SCAN_in_the_large_cell": 0.12}, "below_conduction_band_in_HSE06_eV": 0.87}, {"transition": "(-1/-2)", "above_valence_band_eV": {"HSE06": 0.44, "r2SCAN": 0.32, "r2SCAN_in_the_large_cell": 0.32}, "below_conduction_band_in_HSE06_eV": 1.07}]}}, "states": [{"method": "HSE06", "charge": 1, "stable_for_fermi_levels_eV": null, "net_spin_μB": 2, "structure": "One Ag lies 0.59 Å from a 4-fold site of Cd, with 3 Te at 2.69 to 2.74 Å. A 4-fold site of Cd is empty, 5.09 Å from the Ag. Of the host's other atoms, these have drawn together: Te–Te from 4.64 to 2.78 Å. Of the host's other atoms, these have drawn apart: Te–Cd from 2.84 to 4.26 Å. Its largest moments, in μB, are 0.71 on Te.", "energy_eV": {"HSE06": 8926.949}, "of_which_Kumagai_Oba_correction_eV": -0.004}, {"method": "HSE06", "charge": 0, "stable_for_fermi_levels_eV": [0.0, 0.18], "net_spin_μB": 1, "structure": "One Ag lies 0.57 Å from a 4-fold site of Cd, with 3 Te at 2.72 to 2.73 Å. A 4-fold site of Cd is empty, 5.09 Å from the Ag. Of the host's other atoms, these have drawn together: Te–Te from 4.64 to 2.79 Å. Of the host's other atoms, these have drawn apart: Te–Cd from 2.84 to 4.25 Å. Its largest moments, in μB, are 0.67 on Te.", "energy_eV": {"HSE06": 8926.894}, "of_which_Kumagai_Oba_correction_eV": 0, "nearest_atoms": ["Ag -1.81 0.18 1.78", "Te 0.87 -1.82 -0.78", "Te 2.84 -1.87 -2.75", "Te 0.35 1.37 -3.25", "Te -3.09 1.49 -0.22", "Te -3.09 -1.83 3.11", "Te 0.20 1.45 3.13", "Te 3.53 1.59 -0.04", "Cd 5.39 0.23 -5.42"], "next_state_found": {"method": "HSE06", "higher_by_eV": {"HSE06": 0.03}, "net_spin_μB": 1, "structure": "One Ag lies 0.55 Å from a 4-fold site of Cd, with 3 Te at 2.71 to 2.74 Å. A 4-fold site of Cd is empty, 5.05 Å from the Ag. Of the host's other atoms, these have drawn together: Te–Te from 4.64 to 2.79 Å. Of the host's other atoms, these have drawn apart: Te–Cd from 2.84 to 4.22 Å. Its largest moments, in μB, are 0.20 on Te."}}, {"method": "HSE06", "charge": -1, "stable_for_fermi_levels_eV": [0.18, 0.99], "net_spin_μB": 0, "structure": "One Ag lies 0.56 Å from a 4-fold site of Cd, with 3 Te at 2.72 to 2.74 Å. A 4-fold site of Cd is empty, 5.08 Å from the Ag. Of the host's other atoms, these have drawn together: Te–Te from 4.64 to 2.78 Å. Of the host's other atoms, these have drawn apart: Te–Cd from 2.84 to 4.27 Å.", "energy_eV": {"HSE06": 8927.078}, "of_which_Kumagai_Oba_correction_eV": 0.161, "nearest_atoms": ["Ag -1.79 0.18 1.79", "Te 0.81 -1.86 -0.81", "Te 2.78 -1.91 -2.78", "Te 0.29 1.34 -3.29", "Te 3.29 1.34 -0.29", "Te -3.10 1.47 -0.22", "Te 0.22 1.47 3.10", "Te -3.10 -1.83 3.10", "Cd 5.39 0.24 -5.39"], "next_state_found": {"method": "HSE06", "higher_by_eV": {"HSE06": 0.31}, "net_spin_μB": 0, "structure": "One Ag lies on a 4-fold site of Cd, with 4 Te at 2.79 to 2.86 Å. A 4-fold site of Cd is empty, 4.46 Å from the Ag. Of the host's other atoms, these have drawn together: Te–Te from 4.64 to 2.78 Å. Of the host's other atoms, these have drawn apart: Cd–Te from 2.84 to 4.28 Å and Cd–Te from 2.84 to 4.19 Å."}}, {"method": "HSE06", "charge": -2, "stable_for_fermi_levels_eV": [0.99, 1.05], "net_spin_μB": 1, "structure": "One Ag lies on a 4-fold site of Cd, with 4 Te at 2.79 to 2.81 Å. A 4-fold site of Cd is empty, 4.68 Å from the Ag. Its largest moments, in μB, are 0.66 on Te.", "energy_eV": {"HSE06": 8928.065}, "of_which_Kumagai_Oba_correction_eV": 0.489, "nearest_atoms": ["Ag -0.05 1.65 1.65", "Te 1.56 -3.10 -3.10", "Te -1.42 -0.15 -3.11", "Te -1.43 -3.11 -0.14", "Te 1.69 3.19 3.19", "Te -1.61 3.24 -0.03", "Te -1.61 -0.03 3.24", "Te 1.63 0.06 0.06"]}, {"method": "HSE06", "charge": -3, "stable_for_fermi_levels_eV": [1.05, 1.51], "net_spin_μB": 0, "structure": "One Ag lies on a 4-fold site of Cd, with 4 Te at 2.75 to 2.85 Å. A 4-fold site of Cd is empty, 4.46 Å from the Ag.", "energy_eV": {"HSE06": 8929.112}, "of_which_Kumagai_Oba_correction_eV": 1.016, "nearest_atoms": ["Ag 0.07 1.58 1.58", "Te 1.39 -0.12 -0.13", "Te 1.41 -3.06 -3.06", "Te -1.56 -0.09 -3.05", "Te -1.57 -3.06 -0.08", "Te 1.53 3.29 3.29", "Te -1.67 3.28 0.09", "Te -1.67 0.09 3.28"]}], "search": {"charges_tried": [-5, -4, -3, -2, -1, 0, 1, 2, 3], "r2SCAN_relaxations_in_the_small_cell": 490, "r2SCAN_relaxations_in_the_main_cell": 64, "HSE06_relaxations": 40}, "host_crystal": {"lattice": "relaxed in r²SCAN", "primitive_cell_Å": ["3.2787 -3.2787 0.0000", "-3.2787 0.0000 -3.2787", "3.2787 3.2787 0.0000"], "atoms_Å": ["Cd 0.0000 0.0000 0.0000", "Te 1.6394 -1.6394 -1.6393"], "static_permittivity_in_r2SCAN_xx_yy_zz": [10.7, 10.7, 10.7], "supercells": {"small": {"atoms": 64, "nearest_image_Å": 13.1}, "main": {"atoms": 216, "nearest_image_Å": 19.7, "matrix": [[-3, -6, -3], [-3, 0, 3], [-3, 0, -3]], "k_point": [0.23, -0.23, -0.25]}, "large": {"atoms": 304, "nearest_image_Å": 24.1}}}, "notes_on_the_results": {"notes_with_values_in_HSE06_unless_they_name_another_method": ["Ag_Cd–v_Cd(-3) was, in r²SCAN, 0.18 eV lower with its parts further apart, which isn't counted.", "In r²SCAN, at some Fermi levels, the atoms of Ag_Cd–v_Cd are lower as another defect of charge +1, which isn't counted. There: One Te lies 0.71 Å from a 4-fold site of Cd, with 3 Te at 2.94 to 2.97 Å. One Ag lies 0.66 Å from a 4-fold site of Cd, with 3 Te at 2.71 Å. A 4-fold site of Te is empty, 3.55 Å from the Te and 3.49 Å from the Ag. Those two atoms are 5.74 Å apart.", "Ag_Cd–v_Cd(+1) has a state in which atoms of the host have joined or left their sites to take the further holes, which isn't counted. It would lie under the less positive charges for a Fermi level below 0.51 eV.", "For Ag_Cd–v_Cd(+1), 2 of 7 relaxations in HSE06 gave no result, so a lower state may be missing.", "v_Cd(+2) has a state in which atoms of the host have joined or left their sites to take the further holes, which isn't counted. It would lie under the less positive charges for a Fermi level below 0.26 eV."]}, "run_times": ["search of many r²SCAN relaxations, four at a time, in the small cell, 14 runs (63 to 64 atoms): 2,228 to 5,205 s each on 16 vCPUs (AMD EPYC).", "r²SCAN relaxation, in the main cell, 64 runs: 7 to 73 s each on one H100.", "HSE06 band edges, in the primitive cell (2 atoms): 16 s on 32 vCPUs (AMD EPYC).", "r²SCAN band edges, in the primitive cell, 2 runs (2 atoms): 8 to 29 s each on 32 vCPUs (AMD EPYC).", "HSE06 relaxation, in the main cell, 39 runs: 29 to 471 s each on one H100.", "r²SCAN relaxation, in the main cell, which ended unfinished: 996 s on 16 vCPUs (AMD EPYC).", "r²SCAN run in the DFT code that was repeated with more memory: 463 s on 60 vCPUs (Intel Xeon).", "HSE06 relaxation, in the main cell, which ended unfinished, 2 runs: 245 to 378 s each on 16 vCPUs (AMD EPYC).", "HSE06 run in the DFT code that was repeated with more memory, which ended unfinished, 2 runs: 1,489 to 1,904 s each on 60 vCPUs (Intel Xeon).", "r²SCAN relaxation, in the large cell, 6 runs: 12 to 36 s each on one H100."]}